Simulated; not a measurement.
{"step": "SiH2CH3* → CH3* + SiH2*", "face": "Pt(111)", "about": "Part of a network of reactions for the thermal atomic layer deposition of Pt on itself. The slab was cut from the crystal at rev-vdW-DF2's lattice (a = 3.954 Å), and is 6.8 Å thick, with its lowest 50% of atoms held. In rev-vdW-DF2's tests of this slab with Cl, CO and an adatom, a finer k-mesh than the energies' moved an energy of adsorption by up to 0.02 eV (1.5%), a wider cell (where the site was the same) by 0.03 eV (1.7%), and more held layers by 0.04 eV (2.7%), where the percentages are of those energies' mean size.", "method": "Plane-wave PAW DFT in our DFT code. rev-vdW-DF2 made the structures and vibrations, from starts that learned potentials proposed, and r²SCAN+rVV10, optB88-vdW and RPBE are single points on those structures. optB88-vdW is close kin to rev-vdW-DF2, so their agreement shows little, and RPBE has no dispersion, so it binds large fragments too weakly. A star marks what is adsorbed. Each fragment is alone in its cell on a clean face, where a film that grows is crowded and rough. Energies are electronic, with no zero-point energy unless they say so. The slab is Pt76, with its lowest 38 atoms held, in a cell of 1.29 nm² by 25 Å, with a dipole correction. Its k-mesh is 2×2 shifted for structures and 3×3 shifted for energies, which are extrapolated from a Gaussian smearing of 0.2 eV. Each energy had a search for lower electronic states. rev-vdW-DF2's also tested for a magnet, and the other methods have spin only where it found one. Wavenumbers are with the slab held still, so by the reduced mass the stretch of a bond to one of its atoms is too low, by up to about half where that atom is much the lighter. Reactants and products are each at their lowest found, and apart, from runs that aren't among those timed here. Atoms count as bonded within 1.22 times the sum of their covalent radii plus 0.1 Å, and hollows of different stacking aren't told apart.", "search": "The learned potential PET-MAD began 36 scans and 80 guesses with the bonds half made, and refined the lowest. Another learned potential climbed from 32 copies of the lowest tops. DFT tried 1 of the lowest paths, and a lower one may exist. Moves between sites and conformers are taken to be faster than the step. One calculator jumped between all these structures, which is the likely cause of any warning on its trajectory's energy.", "known_errors": ["Against 15 barriers of small molecules on Ru, Rh, Ir and NiAl, derived from measurements (three are those of functionals that match molecular beams, one of them RPBE), the mean absolute error was 0.41 eV (46% of the mean size) in rev-vdW-DF2, 0.50 (55%) in r²SCAN+rVV10, 0.35 (39%) in optB88-vdW and 0.16 (18%) in RPBE. On average rev-vdW-DF2 put the 7 from the gas 0.56 eV (77%) too low, the 5 splittings on the surface 0.29 eV (31%) too low and the 3 recombinations 0.28 eV (22%) too high. In rev-vdW-DF2, 29 differences between them of over 0.2 eV (0.87 on average) were 58% off, and 86% had the right sign. So rev-vdW-DF2 missed our pass mark (0.2 eV and 25%, with differences under 50% off and 85% right in sign). RPBE met it. Trends between faces are barely tested. No measured case had a halogen, a precursor or a large ligand, or was on Mo or a silicide.", "A random 162 steps were searched again on PET-MAD alone, about three times as hard and from another seed. In rev-vdW-DF2 its top was over 0.1 eV lower (about 14% of a typical barrier) in 24, and that much higher in 11. Only 10 of the lower ones were converged saddles that lead to the products, and those were at most 0.5 eV lower.", "As a test of the program alone, VASP made r²SCAN+rVV10 single points on the same structures for 1099 steps of smaller fragments without spin. Its barriers differed from our DFT code's by a mean 0.004 eV (0.6% of their mean size), and by at most 0.03."], "outcome": "On the lowest proposed path DFT couldn't converge this step's saddle, so the barrier is only an estimate, which may be too high or too low. The top is no stationary point: DFT relaxed it with its reacting coordinates held where PET-MAD's path was highest, and with springs on any other bond within the adsorbate that was about to part. ", "reaction_energy_eV": {"rev-vdW-DF2": -0.53, "r²SCAN+rVV10": -0.65, "optB88-vdW": -0.46, "RPBE": -0.34, "range": "0.31 eV, 63% of their mean size (0.19 eV without RPBE)", "signs": "agree"}, "in_rev-vdW-DF2": {"apart": {"SiH2CH3*": "Si to 1 Pt", "CH3*": "C to 1 Pt", "SiH2*": "Si to 2 Pt"}, "at_the_top": {"bonds_to_the_slab_Å": {"Si5–Pt(s)": [2.35]}, "own_bonds_Å": {"C1–H2": 1.1, "C1–H3": 1.1, "C1–H4": 1.1, "C1–Si5": 1.92, "Si5–H6": 1.5, "Si5–H7": 1.5}, "bader_charge_e": 0.59, "bader_charges_e": {"C1": -0.69, "H2": 0.02, "H3": 0.02, "H4": 0.02, "Si5": 2.5, "H6": -0.64, "H7": -0.64}, "work_function_eV": {"clean": 5.95, "with_it": 5.65}, "d_band_centre_of_the_bonded_atoms_when_clean_eV": -2.18, "largest_move_of_a_slab_atom_Å": 0.14, "wavenumbers_cm-1": "37 44 83 155 180 302 424 568 615 654 831 849 896 1209 1389 1396 2089 2096 2931 3012 3025"}}, "notes": ["Past the top further bonds part, to give CH3* + SiH* + H*, so the path doesn't end at the equation's products, and any backward rate follows only from detailed balance."], "run_times": ["a search for a fragment's poses with the learned potential PET-MAD (83 atoms): 330 s on 16 vCPUs (Intel Xeon).", "a search for a step's saddles with the learned potential PET-MAD (83 atoms): 3,652 s on 16 vCPUs (AMD EPYC).", "rev-vdW-DF2 search for a saddle and its ends in our DFT code, with the learned potential PET-MAD choosing the steps, 2 runs (83 atoms): 237 to 5,645 s each on 16 vCPUs (AMD EPYC).", "rev-vdW-DF2 relaxation of a slab in our DFT code (76 atoms): 85 s on 16 vCPUs (Intel Xeon).", "rev-vdW-DF2 single point on a slab in our DFT code, with a search for lower electronic states, 3 runs (76 to 83 atoms): 26 to 482 s each on 16 vCPUs (AMD EPYC).", "r²SCAN+rVV10 single point on a slab in our DFT code, with a search for lower electronic states, 2 runs (76 to 83 atoms): 201 to 262 s each on 16 vCPUs (AMD EPYC).", "optB88-vdW single point on a slab in our DFT code, with a search for lower electronic states, 2 runs (76 to 83 atoms): 106 to 123 s each on 16 vCPUs (AMD EPYC).", "RPBE single point on a slab in our DFT code, with a search for lower electronic states, 2 runs (76 to 83 atoms): 59 to 88 s each on 16 vCPUs (AMD EPYC, Intel Xeon).", "searches for saddles and their ends with a learned potential, and not DFT (83 atoms): 5 s on one shared H100.", "rev-vdW-DF2 force constants of an adsorbate by finite differences in our DFT code, 2 runs (83 atoms): 533 to 1,766 s each on 16 vCPUs (Intel Xeon)."]}